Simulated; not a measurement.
{"defect": "a dangling bond on Si, backed by two N and one O", "passivant": "B in place of the Si", "place": "4.1 Å into the amorphous Si₄O₅N₂ from interface 1, Si(001) under Si₄O₅N₂", "stack": "Si₄O₅N₂ on Si(001)", "series": ["one dangling bond's passivants (at H148, a dangling bond on Si, backed by two N and one O) in a stack of Si₄O₅N₂ on Si(001), by the passivant", "B in place of the Si on the dangling bonds in a stack of Si₄O₅N₂ on Si(001)"], "model": "The clean cell has 236 atoms and is 11.5 × 11.5 Å in the plane. It repeats 18 Å of Si and 11 Å of amorphous Si₄O₅N₂, with no vacuum. In the plane the Si has r²SCAN's lattice constant (a = 5.444 Å). The film is one small, fully bonded network of about 2.4 g/cm³, which stands in for the glass. The channel's atoms with one, two and three bonds to O or N number 4, 4 and 1 at interface 1, and 4, 5 and 3 at interface 2. The cell is one of 48 networks that were annealed by switching bonds under a model of springs, with six H atoms on chosen sorts of site. The learned potential PET-MAD relaxed the lowest, and r²SCAN chose among eight for a low energy, a clean gap, a small field in the channel and a usual density. The cell was aged until 47 anneals and pushes with PET-MAD proposed nothing that r²SCAN put 0.01 eV lower. r²SCAN then relaxed its atoms and its period. A real interface has many local structures, and this is only one.", "method": "Plane-wave PAW DFT in our DFT code, with waves that fade out about a cutoff of 510 eV and end at 561, the one k-point (¼, ¼, ¼) and 0.01 eV of Gaussian smearing. The meta-GGA r²SCAN and the screened hybrid HSE06 each relaxed all the atoms, at a fixed lattice. The learned potential PET-MAD, which knows no charge, relaxed 10 starts of the bare defect and 14 with the passivant, and proposed their forms. Rough neutral single points, and then the relaxed states' orbitals, suggested which charges could be stable with the Fermi level between about -1.6 and 2.7 eV on HSE06's scale below. No charge past ±4 was tried, nor past ±2 in a cell that differs from the clean one only by an O atom or an added H. r²SCAN relaxed the likeliest forms, and any that were built by rule, with the charge +1, 0 or −1 when bare and 0 with the passivant. HSE06 relaxed the lowest of them, and further starts. Each charge's lowest state was then solved again with a free spin and a search for lower electronic states. A charge counts only if it stays at the defect, and its periodic images are removed by this study's own solution of Komsa and Pasquarello's model for layered dielectrics. The single points are only of the charges that HSE06 holds. So small a cell can't show a shallow level. A layer's band edges are calculated apart, in the same functional on a k-mesh, and lined up by the potential at its inner atoms. They are the bulk material's, and lack a thin layer's confinement, though a monolayer's are those of the lone sheet. A crystal's have r²SCAN's shift from spin–orbit coupling, which nothing else has, and a glass's lie in the tails of its bands. No energy has vibrations or temperature.", "known_errors": "Against 10 measured activation energies of H₂'s reaction with dangling bonds and of the H's loss, with zero-point terms, HSE06 was 0.35 eV off on average (16% of their size). That missed our marks, but beat predicting no change between like cases. The others' mean misses were: HISS 0.36 eV (17%), r²SCAN 0.39 eV (18%). At the Si and Ge of a channel, its barriers counted from H₂ in the gas were on average 0.33 eV too low (21%), and its energies to free an H atom 0.48 eV too high (18%). Some of the measured barriers count from H₂ dissolved in the oxide, which could move that first error by 0.1 eV (6%) either way. Those are all in Si, SiGe, SiC or SiO₂, and no other material's, passivant's or step's energy was checked. r²SCAN's anharmonic X–H stretches were on average 2.6% from 12 measured ones, some of them on free surfaces. That failed our check, as it did no better between like cases than predicting no change. Against 10 measured levels of dangling bonds at Si and SiC under SiO₂, HSE06 was 0.58 eV off on average (28% of the gap). That failed our check, as it did no better between like cases than predicting no change. On Si its +1/0 levels were on average 0.31 eV too low (28%), and its 0/−1 levels 0.13 eV too high (12%). On SiC those of a C adatom over a second-layer C, which may not be the measured centre, were 2.01 eV too high (62%). Against 46 measured levels of main-group defects in bulk crystals, placed in the middle of such stacks' channels, HSE06 gave a value for 43, and was 0.13 eV off on average (7% of the gap). That missed our marks, but beat predicting no change between like cases. Against 24 measured levels of transition metals placed likewise, HSE06 was 0.18 eV off on average (13% of the gap). That passed our check. Against 9 measured levels in insulators, which are less surely assigned, HSE06 gave a value for 7, and was 0.54 eV off on average (8% of the insulator's calculated gap), mostly too low. That missed our marks, but beat predicting no change between like cases. Against 36 measured valence offsets at insulators, HSE06 was 0.73 eV off on average (36% of their size), mostly too low. That missed our marks, but beat predicting no change between like cases. HSE06's isotropic hyperfine couplings were a median of 22% from 9 measured ones. That missed our marks, but beat predicting no change between like cases. A 4×4 k-mesh moved r²SCAN's formation energies of seven defects by up to 0.03 eV (about 1%) in a stack on Si that is 12 Å wide, and a Si vacancy's by 0.18 eV (about 5%) in one of 11 Å. The search for forms had one round unless the method says two, and it can miss a lower one, above all in a glass. After one round, a harder search put some charge over 0.1 eV lower in r²SCAN in 18 of 70 random defects, by 0.55 eV on average (19% of those formation energies) and up to 1.3. After two, a third round did so in 8 of 50 others, by 0.47 eV on average (23% of those formation energies) and up to 1.0. A state with fewer than two unpaired electrons had our DFT code's light search for lower electronic states, and its standard one lowered none of 180 such states. In 139 defects, VASP's r²SCAN levels on the same structures differed by 0.02 eV on average (0.8% of the first layer's HSE06 gap). In 73 cases drawn at random, a wider search from another seed found a passivated form over 0.1 eV lower in r²SCAN for 21, by up to 3.44 eV (74% of its binding energy). In 69 cases, VASP's r²SCAN binding energy on the same structures differed by 0.03 eV on average (0.5%).", "notes": ["Bare: The defect may have further levels in its own layer's wider gap, since a charge whose orbital lies in the bands of Si can't be kept on it here.", "Bare: At a level outside the gap of Si, one of the two charges would in time give its carrier to those bands. It stays at the defect here, since this thin cell's gap is wider or its own atoms hold it.", "With the passivant: No other charge was run, as no form had an orbital at the defect that could take one in that range. This cell can't show a shallow level.", "With the passivant: The defect may have further levels in its own layer's wider gap, since a charge whose orbital lies in the bands of Si can't be kept on it here."], "conventions": "Edges, levels and orbitals count from each functional's own valence edge of Si, where that layer comes nearest to the bare defect. A built-in field makes that edge vary with depth, which moves any energy that changes the charge. A binding energy is what it takes to remove the passivant, and a reaction energy is negative where passivation gives energy off. A solid element has its r²SCAN structure, a dense k-mesh, and no spin unless it's Cr, Mn, Fe, Co or Ni. An energy at an edge or at mid-gap has the Fermi level there in Si, and each defect in its lowest held charge. Atoms keep their numbers in the clean stack, added ones follow those, and z runs across the layers. Each near atom is at its periodic image nearest the defect, so a bond may cross the cell's edge. An IAO charge is an atom's charge in our DFT code's intrinsic atomic orbitals.", "band_edges_eV": {"HSE06": {"Si": {"valence": 0.0, "conduction": 1.13}, "amorphous Si₄O₅N₂": {"valence": -2.36, "conduction": 3.64}}, "HISS": {"Si": {"valence": 0.0, "conduction": 1.41}, "amorphous Si₄O₅N₂": {"valence": -2.69, "conduction": 4.17}}, "TASK": {"Si": {"valence": 0.0, "conduction": 1.0}, "amorphous Si₄O₅N₂": {"valence": -2.26, "conduction": 4.36}}, "r²SCAN": {"Si": {"valence": 0.0, "conduction": 0.76}, "amorphous Si₄O₅N₂": {"valence": -1.97, "conduction": 3.07}}, "G₀W₀ from HSE06, in the bulk crystal, on HSE06's scale, with no like correction to the defect's levels": {"known_error": "G₀W₀'s edges aren't shown to be better than the hybrids'. It has no vertex terms or vibrations, its gap of Si is 1.41 eV, or 26% over the 1.12 measured at room temperature, and a start from r²SCAN made seven crystals' gaps 6 to 15% narrower.", "Si": {"valence": -0.55, "conduction": 0.86}}}, "reaction_energy_at_mid-gap_eV": {"exchanging atoms with α-rhombohedral B and Si": {"HSE06": -0.95, "HISS": -0.83, "r²SCAN": -0.82}}, "effect on the gap of Si": {"bare, it is neutral across the gap; with the passivant, it is neutral across the gap": ["HSE06", "r²SCAN"], "bare, it has a deep level in the gap; with the passivant, it is neutral across the gap": ["HISS"]}, "lowest_held_charges_as_the_Fermi_level_rises_through_that_gap": {"bare": {"HSE06": ["0"], "HISS": ["+1", "0"], "TASK": ["0"], "r²SCAN": ["0"]}, "passivated": {"HSE06": ["0"], "HISS": ["0"], "r²SCAN": ["0"]}}, "charge_transition_levels_eV": {"bare": {"+1/0": {"HSE06": -0.12, "HISS": 0.05, "TASK": -0.55, "r²SCAN": -0.46}, "0/−1": {"HSE06": 1.31, "HISS": 1.68, "TASK": 1.19, "r²SCAN": 1.07}}, "passivated": "No deep level was found."}, "agreement_of_the_functionals": {"all_give_the_reaction_with_the_elements_one_sign": true, "all_give_one_effect_on_the_gap": false}, "bare_at_mid-gap_in_HSE06": [{"charge": "0", "net_spin_moment_mu_B": 1, "atoms": [{"atom": "Si147", "bonds_angstrom": {"O186": 1.632, "N140": 1.735, "N132": 1.782}, "bond_angles_degrees": [88.8, 110.2, 124.1], "iao_charge": 1.22, "iao_charge_in_the_clean_stack": 1.41}], "largest_move_of_a_host_atom_angstrom": {"within 5 Å": 1.08, "beyond": 0.09}, "hirshfeld_spins": {"Si147": 0.67}, "hyperfine_couplings_MHz": [{"atom": "Si147", "isotope": "Si-29", "isotropic": -1045.5, "principal_values": [-1158.6, -990.1, -987.8]}, {"atom": "O186", "isotope": "O-17", "isotropic": -111.1, "principal_values": [-132.0, -101.5, -99.6]}, {"atom": "N132", "isotope": "N-14", "isotropic": 31.8, "principal_values": [27.7, 28.0, 39.7]}, {"atom": "Si183", "isotope": "Si-29", "isotropic": -28.6, "principal_values": [-32.6, -26.6, -26.6]}], "localised_orbitals": [{"eV": -0.97, "spin": "up", "filling": 1.0, "share_on_the_near_atoms": 0.84, "largest_shares": {"Si147": 0.5, "N132": 0.1, "N140": 0.08, "O186": 0.08}}, {"eV": 2.08, "spin": "down", "filling": 0.0, "share_on_the_near_atoms": 0.43, "largest_shares": {"Si147": 0.26}}], "included_correction_for_periodic_images_eV": 0.0}], "passivated_in_HSE06": [{"charge": "0", "net_spin_moment_mu_B": 0, "atoms": [{"atom": "B237", "bonds_angstrom": {"O186": 1.369, "N140": 1.46, "N132": 1.508}, "bond_angles_degrees": [103.5, 123.9, 132.2], "iao_charge": 0.56}], "new_bonds_angstrom": {"N132–B237": 1.51, "N140–B237": 1.46, "O186–B237": 1.37}, "largest_move_of_a_host_atom_angstrom": {"within 5 Å": 0.34, "beyond": 0.12}, "included_correction_for_periodic_images_eV": 0.0, "near_atoms_angstrom": {"B237": [0.0, 0.0, 0.0], "O186": [-0.35, 0.02, 1.32], "N140": [1.15, -0.72, -0.52], "N132": [-0.71, 0.48, -1.24], "Si163": [0.31, -0.72, -2.06], "Si183": [-0.59, -0.91, 2.67], "Si167": [2.83, -0.76, -0.69], "Si180": [-2.25, 1.03, -1.85], "N139": [-0.66, -2.13, -2.23], "O209": [-1.67, -2.03, 2.17], "O188": [3.18, 0.36, -1.83], "O198": [0.73, -1.68, 3.27], "N134": [-3.14, -0.52, -1.99], "N125": [1.41, -0.68, -3.45], "O191": [-2.88, 2.3, -0.97], "O189": [3.82, -0.33, 0.49], "O216": [-1.1, 0.04, 3.88]}}], "run_times": ["r²SCAN relaxation in our DFT code, 10 runs (235 to 236 atoms): 60 to 237 s each on 16 vCPUs (AMD EPYC, Intel Xeon).", "search of the defect's forms with the learned potential PET-MAD, 2 runs (235 atoms): 195 to 269 s each on 16 vCPUs (AMD EPYC, Intel Xeon).", "r²SCAN single point with a search for lower states in our DFT code, 5 runs (235 to 236 atoms): 84 to 332 s each on 16 vCPUs (AMD EPYC, Intel Xeon).", "r²SCAN rough single points on the proposed forms in our DFT code, 2 runs (235 atoms): 69 to 145 s each on 16 vCPUs (AMD EPYC, Intel Xeon).", "HSE06 relaxation in our DFT code, 2 runs (235 to 236 atoms): 245 to 367 s each on 16 vCPUs (AMD EPYC, Intel Xeon).", "HSE06 single point with a search for lower states in our DFT code, 4 runs (235 to 236 atoms): 29 to 38 s each on one H200.", "HSE06 relaxation in our DFT code, 3 runs (235 atoms): 14 to 23 s each on one H200.", "HISS single point with a search for lower states in our DFT code, 4 runs (235 to 236 atoms): 46 to 55 s each on one H200.", "TASK single point with a search for lower states in our DFT code, 4 runs (235 to 236 atoms): 90 to 179 s each on 16 vCPUs (AMD EPYC).", "HSE06 single point with a search for lower states in our DFT code (235 atoms): 596 s on 32 vCPUs (AMD EPYC).", "HISS single point with a search for lower states in our DFT code (235 atoms): 487 s on 32 vCPUs (AMD EPYC)."]}